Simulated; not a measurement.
{"subject": "Diffusion of Ru in place of Ti, with one Ti vacancy, along the Σ5 (310)[001] symmetric tilt boundary of TiN (rock salt)", "series": ["Vacancies, alone or with a guest, diffusing along the Σ5 (310)[001] symmetric tilt boundary of TiN (rock salt), in which the moving element changes", "Diffusion of Ru in place of Ti, with one Ti vacancy, along grain boundaries of TiN (rock salt), in which the boundary changes"], "method": "Plane-wave PAW r²SCAN, at a cutoff of 510 eV, with no spin–orbit coupling, zero-point energy, tunnelling or entropy. The periodic cell has 152 sites and one defect, 7.9 Å from its images. Its size is fixed, as are the atoms at its second boundary, 13.4 Å away. The perfect crystal's cell has 128 sites, and meshes that are about as dense. A learned potential proposed the defect's forms and the hops between them, some of several atoms at once, within about 4.5 Å of the boundary. An optimiser of ours then relaxed on r²SCAN's forces the forms that might be lowest, and the forms and saddles of the lowest routes, aiming at 0.03 eV/Å, on 6 k-points and with a Gaussian smearing of 0.25 eV. Those runs had no spin. It passed by those of the host's hops that the potential, corrected by the case's DFT results, put about 0.3 eV or more under their route's top. Hops in which atoms pass from site to site in a ring round the cell were left out. Each relaxed hop was traced from end to end, in steps that move no atom by more than about 1 Å, so a short one may have no points but its ends and its top. No frequencies were calculated. Each energy is a single point on 36 k-points, with a search for lower electronic states, extrapolated from a smearing of 0.15 eV. There the program solves a few k-points and interpolates to the rest, and the search's trials take a coarser mesh. The other methods are such single points on r²SCAN's deciding structures, on 36 k-points, scaled to their own volume of TiN: PBEsol (480 eV, lengths × 0.9931) and RPBE (480 eV, lengths × 1.01). Lengths, charges and moments are r²SCAN's. A route is a chain of hops that carries Ru on without end, at least partly along the named direction, and its migration barrier is its highest point over that defect's lowest form. A guest and its vacancy or extra atom travel together, within about half the cell's width, so routes on which they part are left out. Of the host's atoms only Ti was sent from site to site, so forms and routes with antisites weren't sought, though any that turned up count. They could raise or lower the barrier. Each migration barrier counts from the lowest state in its own cell, so where the boundary binds the mover it can have a higher one than the crystal and still carry more.", "known_errors": "In random cases without a gap, a second search, twice as hard and on another potential, changed the easiest direction's value by 0.03 eV on average (2% of the mean value), and by over 0.1 eV in 4 of 32, and the other direction's by 0.02 eV on average (1% of the mean value), and by over 0.1 eV in 3 of 32. In tests, mostly of metals' grain boundaries, a new search in a cell of about twice the area changed the easiest direction's value by 0.15 eV on average (8% of the mean value), and by over 0.1 eV in 7 of 12, and the other direction's by 0.13 eV on average (6% of the mean value), and by over 0.1 eV in 3 of 11. One ordered boundary or interface at 0 K isn't a real one, which is more disordered and has many routes.", "lab_check": "Too few measurements could be compared to pass or fail our migration barriers in conducting compounds. The mean error of r²SCAN was 1.56 eV for 3 loosely measured activation energies of guests in films of TiN (205% of their size, with all of ours too high). Such measurements disagree widely, and a film may have open gaps between its grains.", "clean_boundary": {"method": "r²SCAN", "crystal": "rock salt", "sigma": 5, "disorientation_deg": 36.87, "energy_J_m2": 1.994, "excess_volume_A": 0.64, "work_of_separation_J_m2": 2.0, "roomiest_hole_radius_A": 2.1, "roomiest_hole_radius_in_the_bulk_A": 1.83, "repeat_in_coincidence_cells": 1, "found_by": "A search of 609 trials on interatomic potentials, ranked by the learned PET-MAD, varied the grains' slide, the boundary's number of atoms and its repeat, at the crystal's composition. r²SCAN relaxed the lowest candidates, and this is the lowest of those that ended soundly, or the simplest that ties with it. Another form lies within 3% of its energy."}, "in_the_perfect_crystal": [{"defect": "Ru in place of Ti, with one Ti vacancy", "searched": {"PET-MAD": {"starts": 20, "forms": 5, "paths": 13}, "r²SCAN": {"forms": 4, "paths": 2}}, "forms": [{"form": "A", "Ru": {"neighbours_A": {"N": [2.12, 2.15, 2.15, 2.15, 2.15, 2.16]}, "next_atom_beyond_those_A": 2.96, "Voronoi_volume_A3": 9.9, "from_the_nearest_Ti_site_A": 0.02, "Bader_charge_e": 0.96}, "emptiest_Ti_site_before_it_was_emptied": {"neighbours_A": {"N": [2.12, 2.12, 2.12, 2.12, 2.12, 2.12]}, "next_atom_beyond_those_A": 2.99, "Voronoi_volume_A3": 9.5}, "nearest_atom_to_that_site_now_A": 2.13, "Ru_to_that_A": 4.25, "over_the_lowest_form_eV": {"r²SCAN": 0.0}}, {"form": "B", "Ru": {"neighbours_A": {"N": [2.12, 2.12, 2.14, 2.14, 2.2, 2.2]}, "next_atom_beyond_those_A": 2.89, "Voronoi_volume_A3": 9.9, "from_the_nearest_Ti_site_A": 0.09, "Bader_charge_e": 1.02}, "emptiest_Ti_site_before_it_was_emptied": {"neighbours_A": {"N": [2.12, 2.12, 2.12, 2.12, 2.12, 2.12]}, "next_atom_beyond_those_A": 2.99, "Voronoi_volume_A3": 9.5}, "nearest_atom_to_that_site_now_A": 2.17, "Ru_to_that_A": 2.9, "over_the_lowest_form_eV": {"r²SCAN": 0.28}}], "main_hops": [{"hop": 1, "between_forms": ["B", "B"], "atoms_that_move_A": [["Ru", 2.82]], "Ru_at_the_top": {"neighbours_A": {"N": [1.92, 1.92, 2.22, 2.22], "Ti": [2.4, 2.4]}, "next_atom_beyond_those_A": 2.85, "Voronoi_volume_A3": 11.3, "Bader_charge_e": 0.75, "moment_muB": 0.69}, "top_over_its_two_ends_eV": {"r²SCAN": [2.74, 2.74]}, "top_over_the_lowest_form_eV": {"r²SCAN": 3.02}}, {"hop": 2, "between_forms": ["B", "B"], "atoms_that_move_A": [["Ti", 2.82]], "Ti_at_the_top": {"neighbours_A": {"N": [1.86, 1.87, 2.09, 2.09]}, "next_atom_beyond_those_A": 2.42, "Voronoi_volume_A3": 10.7, "Bader_charge_e": 1.86}, "top_over_its_two_ends_eV": {"r²SCAN": [3.35, 3.35]}, "top_over_the_lowest_form_eV": {"r²SCAN": 3.64}}], "lowest_route_in_any_direction": {"hops_in_a_repeat": 4, "repeat_A": 3.0, "highest_hop": 2, "migration_barrier_eV": {"r²SCAN": 3.64, "PBEsol": 3.73, "RPBE": 3.28}}}], "at_the_boundary": [{"defect": "Ru in place of Ti, with one Ti vacancy", "searched": {"PET-MAD": {"starts": 112, "forms": 132, "paths": 835}, "r²SCAN": {"forms": 11, "paths": 7, "further_tops_looked_at": 9}}, "forms": [{"form": "A", "Ru": {"height_A": 0.61, "neighbours_A": {"N": [2.1, 2.1, 2.1, 2.11]}, "next_atom_beyond_those_A": 2.62, "Voronoi_volume_A3": 11.8, "from_the_nearest_Ti_site_A": 0.52, "Bader_charge_e": 0.34}, "emptiest_Ti_site_before_it_was_emptied": {"height_A": 0.69, "neighbours_A": {"N": [2.04, 2.08, 2.12, 2.12, 2.29]}, "next_atom_beyond_those_A": 2.88, "Voronoi_volume_A3": 11.5}, "nearest_atom_to_that_site_now_A": 2.09, "Ru_to_that_A": 4.26, "over_the_lowest_form_eV": {"r²SCAN": 0.0}}, {"form": "B", "Ru": {"height_A": 0.57, "neighbours_A": {"N": [2.05, 2.14, 2.16, 2.16]}, "next_atom_beyond_those_A": 2.55, "Voronoi_volume_A3": 12.8, "from_the_nearest_Ti_site_A": 0.74, "Bader_charge_e": 0.46}, "emptiest_Ti_site_before_it_was_emptied": {"height_A": 2.15, "neighbours_A": {"N": [1.97, 2.09, 2.1, 2.12, 2.12]}, "next_atom_beyond_those_A": 2.86, "Voronoi_volume_A3": 10.8}, "nearest_atom_to_that_site_now_A": 2.02, "Ru_to_that_A": 3.0, "over_the_lowest_form_eV": {"r²SCAN": 0.66}}, {"form": "C", "Ru": {"height_A": 0.51, "neighbours_A": {"N": [2.11, 2.17, 2.18, 2.36, 2.37], "Ti": [2.56]}, "next_atom_beyond_those_A": 2.91, "Voronoi_volume_A3": 12.4, "from_the_nearest_Ti_site_A": 0.3, "Bader_charge_e": 0.45}, "emptiest_Ti_site_before_it_was_emptied": {"height_A": 2.15, "neighbours_A": {"N": [1.97, 2.09, 2.1, 2.12, 2.12]}, "next_atom_beyond_those_A": 2.86, "Voronoi_volume_A3": 10.8}, "nearest_atom_to_that_site_now_A": 1.99, "Ru_to_that_A": 3.48, "over_the_lowest_form_eV": {"r²SCAN": 0.73}}, {"form": "D", "Ru": {"height_A": 0.47, "neighbours_A": {"N": [2.15, 2.16, 2.17, 2.17, 2.39], "Ti": [2.61]}, "next_atom_beyond_those_A": 2.85, "Voronoi_volume_A3": 12.1, "from_the_nearest_Ti_site_A": 0.22, "Bader_charge_e": 0.48}, "emptiest_Ti_site_before_it_was_emptied": {"height_A": 0.69, "neighbours_A": {"N": [2.04, 2.08, 2.12, 2.12, 2.29]}, "next_atom_beyond_those_A": 2.88, "Voronoi_volume_A3": 11.5}, "nearest_atom_to_that_site_now_A": 2.09, "Ru_to_that_A": 3.55, "over_the_lowest_form_eV": {"r²SCAN": 0.76}}, {"form": "E", "Ru": {"height_A": 0.6, "neighbours_A": {"N": [2.07, 2.1, 2.15, 2.15]}, "next_atom_beyond_those_A": 2.66, "Voronoi_volume_A3": 12.2, "from_the_nearest_Ti_site_A": 0.41, "Bader_charge_e": 0.5}, "emptiest_Ti_site_before_it_was_emptied": {"height_A": 0.69, "neighbours_A": {"N": [2.04, 2.08, 2.12, 2.12, 2.29]}, "next_atom_beyond_those_A": 2.88, "Voronoi_volume_A3": 11.5}, "nearest_atom_to_that_site_now_A": 2.11, "Ru_to_that_A": 3.21, "over_the_lowest_form_eV": {"r²SCAN": 0.84}}, {"form": "F", "Ru": {"height_A": 0.51, "neighbours_A": {"N": [2.1, 2.12, 2.23, 2.34, 2.39], "Ti": [2.59]}, "next_atom_beyond_those_A": 2.84, "Voronoi_volume_A3": 12.2, "from_the_nearest_Ti_site_A": 0.27, "Bader_charge_e": 0.43}, "emptiest_Ti_site_before_it_was_emptied": {"height_A": 2.58, "neighbours_A": {"N": [2.06, 2.06, 2.12, 2.12, 2.14, 2.18]}, "next_atom_beyond_those_A": 2.94, "Voronoi_volume_A3": 9.4}, "nearest_atom_to_that_site_now_A": 2.1, "Ru_to_that_A": 3.08, "over_the_lowest_form_eV": {"r²SCAN": 1.63}}, {"form": "G", "Ru": {"height_A": 0.45, "neighbours_A": {"N": [2.1, 2.11, 2.23, 2.39, 2.46], "Ti": [2.46]}, "next_atom_beyond_those_A": 2.87, "Voronoi_volume_A3": 12.3, "from_the_nearest_Ti_site_A": 0.36, "Bader_charge_e": 0.45}, "emptiest_Ti_site_before_it_was_emptied": {"height_A": 1.06, "neighbours_A": {"N": [2.05, 2.05, 2.12, 2.12, 2.24, 2.4]}, "next_atom_beyond_those_A": 2.94, "Voronoi_volume_A3": 10.3}, "nearest_atom_to_that_site_now_A": 2.12, "Ru_to_that_A": 2.94, "over_the_lowest_form_eV": {"r²SCAN": 1.64}}], "main_hops": [{"hop": 1, "between_forms": ["one that isn't listed", "G"], "atoms_that_move_A": [["Ti", 2.77]], "Ti_at_the_top": {"height_A": 0.45, "neighbours_A": {"N": [1.9, 1.97]}, "next_atom_beyond_those_A": 2.23, "Voronoi_volume_A3": 13.2, "Bader_charge_e": 1.63}, "top_over_the_lowest_form_eV": {"r²SCAN": 3.0}}, {"hop": 2, "between_forms": ["B", "G"], "atoms_that_move_A": [["Ti", 2.62], ["Ru", 1.01]], "Ru_at_the_top": {"height_A": 0.86, "neighbours_A": {"N": [2.06, 2.12, 2.17, 2.2], "Ti": [2.37]}, "next_atom_beyond_those_A": 2.71, "Voronoi_volume_A3": 12.1, "Bader_charge_e": 0.16}, "top_over_its_two_ends_eV": {"r²SCAN": [2.34, 1.36]}, "top_over_the_lowest_form_eV": {"r²SCAN": 3.0}}, {"hop": 3, "between_forms": ["one that isn't listed", "F"], "atoms_that_move_A": [["Ti", 2.7]], "Ti_at_the_top": {"height_A": 1.19, "neighbours_A": {"N": [1.85, 1.97, 1.98]}, "next_atom_beyond_those_A": 2.48, "Voronoi_volume_A3": 12.5, "Bader_charge_e": 1.72}, "top_over_the_lowest_form_eV": {"r²SCAN": 3.33}}, {"hop": 4, "between_forms": ["D", "E"], "atoms_that_move_A": [["Ru", 3.14]], "Ru_at_the_top": {"height_A": 0.21, "neighbours_A": {"N": [2.02, 2.08, 2.16], "Ti": [2.27, 2.39]}, "next_atom_beyond_those_A": 2.63, "Voronoi_volume_A3": 12.6, "Bader_charge_e": 0.36}, "top_over_its_two_ends_eV": {"r²SCAN": [2.64, 2.56]}, "top_over_the_lowest_form_eV": {"r²SCAN": 3.4}}, {"hop": 5, "between_forms": ["C", "F"], "atoms_that_move_A": [["Ti", 2.67]], "Ti_at_the_top": {"height_A": 1.67, "neighbours_A": {"N": [1.86, 1.9]}, "next_atom_beyond_those_A": 2.38, "Voronoi_volume_A3": 12.2, "Bader_charge_e": 1.78, "moment_muB": 0.31}, "top_over_its_two_ends_eV": {"r²SCAN": [2.69, 1.79]}, "top_over_the_lowest_form_eV": {"r²SCAN": 3.42}}], "lowest_route_along_[001]": {"hops_in_a_repeat": 7, "repeat_A": {"[001]": 4.23, "[1-30]": 0.0}, "highest_hop": 2, "migration_barrier_eV": {"r²SCAN": 3.0, "PBEsol": 3.19, "RPBE": 2.83}}, "lowest_route_along_[1-30]": {"hops_in_a_repeat": 20, "repeat_A": {"[001]": 0.0, "[1-30]": 6.69}, "highest_hop": 5, "migration_barrier_eV": {"r²SCAN": 3.42, "PBEsol": 3.56, "RPBE": 3.24}}}], "result": {"in the perfect crystal": {"migration_barrier_eV": {"r²SCAN": 3.64, "PBEsol": 3.73, "RPBE": 3.28}}, "along [001]": {"migration_barrier_eV": {"r²SCAN": 3.0, "PBEsol": 3.19, "RPBE": 2.83}}, "along [1-30]": {"migration_barrier_eV": {"r²SCAN": 3.42, "PBEsol": 3.56, "RPBE": 3.24}}, "segregation_energy_eV_negative_if_bound": {"r²SCAN": -1.86, "PBEsol": -1.75, "RPBE": -1.84}, "easiest_top_over_the_lowest_state_in_the_perfect_crystal_eV": {"r²SCAN": 1.15, "PBEsol": 1.44, "RPBE": 0.99}, "easiest_direction_less_the_perfect_crystal_eV": {"r²SCAN": -0.63, "PBEsol": -0.54, "RPBE": -0.44}, "agreement": "The methods agree on the sign. In r²SCAN, PBEsol and RPBE the migration barrier is lower along the boundary. They span 0.19 eV, or 30% of the largest.", "with_the_segregation_energy_counted": {"about": "That difference plus the segregation energy is the change in the activation energy of the flux that this defect carries, while it's dilute and in equilibrium with the perfect crystal. A strongly bound one soon fills its sites, and then gains less. Another defect may carry more.", "easiest_direction_less_the_perfect_crystal_eV": {"r²SCAN": -2.49, "PBEsol": -2.29, "RPBE": -2.29}, "agreement": "The methods agree on the sign. In r²SCAN, PBEsol and RPBE that flux has a lower activation energy along the boundary. They span 0.20 eV, or 8% of the largest."}, "log10_rates": {"about": "The common logarithm of (kT/h) exp(−E/kT), per second, with that migration barrier as E. The prefactor is assumed, and entropies and correlation are left out, so it may be off by a few powers of ten. It's for a defect that is already there.", "at_100_C": {"easiest direction": {"r²SCAN": -27.6, "PBEsol": -30.2, "RPBE": -25.3, "spread": 4.9}, "perfect crystal": {"r²SCAN": -36.3, "PBEsol": -37.5, "RPBE": -31.4, "spread": 6.1}}, "at_400_C": {"easiest direction": {"r²SCAN": -9.3, "PBEsol": -10.7, "RPBE": -8.0, "spread": 2.7}, "perfect crystal": {"r²SCAN": -14.1, "PBEsol": -14.8, "RPBE": -11.4, "spread": 3.4}}}}, "structures": {"of": "Ru in place of Ti, with one Ti vacancy, at the boundary, relaxed in r²SCAN", "cell_A": [[4.2322, 6.6917, 0.0], [-4.2322, 6.6917, 0.0], [0.0, 0.0, 26.7021]], "boundary_at_z_A": 13.35, "symbols": "N N N N N N N N Ti Ti Ti Ti Ti Ti Ti Ti N N N N N N N N N N N N N N N N N N N N N N N N N N N N N N N N N N N N N N N N N N N N N N N N N N N N N N N N N N N N N N N N N N N N Ti Ti Ti Ti Ti Ti Ti Ti Ti Ti Ti Ti Ti Ti Ti Ti Ti Ti Ti Ti Ti Ti Ti Ti Ti Ti Ti Ti Ti Ti Ti Ti Ti Ti Ti Ti Ti Ti Ti Ti Ti Ti Ti Ti Ti Ti Ti Ti Ti Ti Ti Ti Ti Ti Ti Ti Ti Ti Ti Ti Ti Ti Ti Ti Ti Ti Ru", "lowest_form_A": [[2.12, 6.31, 0.65], [0.0, 4.24, 1.18], [0.0, 0.9, 25.52], [2.12, 2.97, 26.06], [2.12, 13.0, 0.65], [0.0, 10.93, 1.18], [0.0, 7.59, 25.52], [2.12, 9.66, 26.06], [0.0, 6.26, 0.69], [2.12, 4.11, 1.06], [2.12, 0.76, 25.64], [0.0, 2.92, 26.01], [0.0, 12.96, 0.69], [2.12, 10.8, 1.06], [2.12, 7.46, 25.64], [0.0, 9.61, 26.01], [2.12, 2.37, 2.12], [0.0, 0.34, 2.59], [2.12, 5.04, 3.3], [0.0, 3.04, 4.03], [2.12, 1.02, 4.66], [0.0, 5.71, 5.34], [2.12, 3.73, 6.05], [-0.0, 1.72, 6.68], [2.12, 6.4, 7.34], [-0.0, 4.42, 8.06], [2.12, 2.41, 8.69], [0.0, 0.39, 9.35], [2.12, 5.11, 10.13], [-0.0, 3.12, 10.64], [2.13, 1.08, 11.25], [-0.0, 6.02, 12.23], [2.05, 3.71, 12.73], [2.11, 0.38, 14.0], [0.0, 2.38, 14.65], [2.12, 4.28, 15.43], [-0.0, 6.3, 15.92], [2.12, 1.61, 16.68], [0.0, 3.63, 17.36], [2.12, 5.64, 18.0], [0.0, 0.96, 18.67], [2.12, 2.96, 19.37], [0.0, 4.98, 20.02], [2.12, 0.3, 20.68], [0.0, 2.3, 21.37], [2.12, 4.31, 22.04], [0.0, 6.34, 22.68], [2.12, 1.65, 23.41], [0.0, 3.66, 24.12], [2.12, 5.69, 24.6], [2.12, 9.06, 2.12], [0.0, 7.04, 2.59], [2.12, 11.73, 3.3], [0.0, 9.74, 4.03], [2.12, 7.71, 4.66], [0.0, 12.4, 5.33], [2.12, 10.42, 6.05], [-0.0, 8.4, 6.66], [2.11, 13.09, 7.34], [-0.0, 11.11, 8.06], [2.11, 9.1, 8.69], [0.0, 7.08, 9.36], [2.12, 11.8, 10.13], [-0.0, 9.78, 10.69], [2.1, 7.78, 11.25], [-0.0, 12.7, 12.2], [2.18, 10.4, 12.73], [2.12, 7.07, 14.0], [0.0, 9.03, 14.6], [2.11, 10.97, 15.43], [-0.0, 13.0, 15.9], [2.11, 8.3, 16.68], [0.0, 10.32, 17.34], [2.11, 12.33, 18.0], [0.0, 7.65, 18.68], [2.12, 9.65, 19.37], [0.0, 11.67, 20.02], [2.12, 6.99, 20.68], [0.0, 8.99, 21.37], [2.12, 11.0, 22.04], [0.0, 13.03, 22.68], [2.12, 8.34, 23.41], [0.0, 10.35, 24.12], [2.12, 12.38, 24.6], [-0.0, 2.4, 2.16], [2.12, 0.35, 2.58], [0.0, 5.04, 3.29], [2.12, 3.06, 4.06], [0.0, 1.0, 4.68], [2.12, 5.74, 5.37], [0.0, 3.72, 5.98], [2.12, 1.71, 6.67], [0.0, 6.4, 7.4], [2.11, 4.39, 8.04], [0.0, 2.44, 8.63], [2.1, 0.4, 9.3], [-0.0, 5.11, 10.21], [2.12, 3.12, 10.92], [-0.0, 1.13, 11.21], [2.13, 6.01, 12.23], [-0.0, 0.45, 14.02], [2.14, 2.58, 14.28], [-0.0, 4.25, 15.47], [2.13, 6.31, 15.92], [-0.0, 1.61, 16.68], [2.11, 3.59, 17.38], [-0.0, 5.68, 17.96], [2.12, 0.94, 18.72], [0.0, 2.98, 19.33], [2.12, 4.97, 20.02], [0.0, 0.29, 20.7], [2.12, 2.33, 21.35], [0.0, 4.27, 22.07], [2.12, 6.36, 22.64], [-0.0, 1.65, 23.42], [2.12, 3.68, 24.12], [0.0, 5.72, 24.55], [-0.0, 9.09, 2.16], [2.12, 7.04, 2.58], [0.0, 11.73, 3.29], [2.12, 9.76, 4.06], [0.0, 7.69, 4.66], [2.11, 12.43, 5.37], [0.0, 10.41, 6.0], [2.11, 8.4, 6.67], [0.0, 13.09, 7.4], [2.12, 11.08, 8.04], [0.0, 9.14, 8.65], [2.13, 7.09, 9.3], [-0.0, 11.75, 10.19], [2.11, 9.82, 10.92], [-0.0, 7.85, 11.16], [2.1, 12.71, 12.23], [-0.0, 7.06, 14.04], [2.09, 9.27, 14.28], [-0.0, 10.9, 15.45], [2.1, 13.0, 15.92], [0.0, 8.28, 16.66], [2.12, 10.28, 17.38], [0.0, 12.38, 17.96], [2.11, 7.63, 18.72], [-0.0, 9.68, 19.32], [2.11, 11.66, 20.02], [0.0, 6.98, 20.7], [2.12, 9.02, 21.35], [-0.0, 10.96, 22.07], [2.12, 13.05, 22.64], [0.0, 8.34, 23.42], [2.12, 10.37, 24.12], [0.0, 12.41, 24.55], [0.0, 3.26, 12.74]], "top_of_the_easiest_route_A": [[2.12, 6.31, 0.65], [0.0, 4.24, 1.18], [0.0, 0.9, 25.52], [2.12, 2.97, 26.06], [2.12, 13.0, 0.65], [0.0, 10.93, 1.18], [0.0, 7.59, 25.52], [2.12, 9.66, 26.06], [0.0, 6.26, 0.69], [2.12, 4.11, 1.06], [2.12, 0.76, 25.64], [0.0, 2.92, 26.01], [0.0, 12.96, 0.69], [2.12, 10.8, 1.06], [2.12, 7.46, 25.64], [0.0, 9.61, 26.01], [2.1, 2.38, 2.11], [-0.01, 0.36, 2.58], [2.1, 5.05, 3.28], [-0.02, 3.07, 4.02], [2.09, 1.05, 4.64], [-0.03, 5.75, 5.31], [2.08, 3.77, 6.01], [-0.04, 1.76, 6.64], [2.07, 6.45, 7.32], [-0.05, 4.46, 8.0], [2.06, 2.47, 8.67], [-0.06, 0.46, 9.32], [2.05, 5.17, 10.04], [-0.07, 3.12, 10.59], [2.04, 1.18, 11.26], [-0.04, 6.21, 12.19], [2.03, 4.02, 12.72], [2.12, 0.06, 14.04], [-0.06, 2.07, 14.73], [2.29, 4.34, 15.56], [0.05, 6.28, 15.96], [2.17, 1.53, 16.76], [0.06, 3.56, 17.38], [2.16, 5.6, 18.05], [0.04, 0.91, 18.72], [2.16, 2.92, 19.39], [0.04, 4.93, 20.04], [2.15, 0.26, 20.71], [0.03, 2.25, 21.42], [2.14, 4.28, 22.06], [0.02, 6.31, 22.7], [2.13, 1.62, 23.44], [0.01, 3.64, 24.12], [2.13, 5.66, 24.61], [2.1, 9.07, 2.11], [-0.01, 7.05, 2.58], [2.1, 11.74, 3.28], [-0.02, 9.76, 4.02], [2.09, 7.74, 4.64], [-0.03, 12.44, 5.32], [2.08, 10.46, 6.01], [-0.04, 8.46, 6.66], [2.07, 13.14, 7.31], [-0.05, 11.16, 8.02], [2.06, 9.17, 8.68], [-0.06, 7.15, 9.31], [2.06, 11.86, 10.03], [-0.09, 9.89, 10.78], [2.07, 7.86, 11.25], [-0.05, 12.64, 12.15], [1.99, 10.59, 12.68], [2.11, 6.96, 14.04], [0.16, 9.06, 14.54], [2.14, 10.87, 15.47], [0.06, 12.92, 16.02], [2.16, 8.25, 16.74], [0.05, 10.27, 17.4], [2.17, 12.27, 18.03], [0.05, 7.59, 18.69], [2.16, 9.61, 19.38], [0.04, 11.62, 20.05], [2.15, 6.95, 20.7], [0.03, 8.95, 21.4], [2.14, 10.96, 22.06], [0.02, 13.0, 22.7], [2.13, 8.31, 23.44], [0.01, 10.33, 24.12], [2.13, 12.36, 24.62], [-0.01, 2.41, 2.15], [2.1, 0.37, 2.57], [-0.02, 5.06, 3.28], [2.09, 3.09, 4.04], [-0.03, 1.03, 4.65], [2.09, 5.77, 5.34], [-0.03, 3.77, 5.98], [2.08, 1.75, 6.65], [-0.04, 6.48, 7.35], [2.08, 4.44, 7.99], [-0.04, 2.46, 8.62], [2.06, 0.46, 9.29], [-0.05, 5.12, 9.96], [1.98, 3.22, 10.91], [-0.06, 1.17, 11.18], [2.02, 6.08, 12.3], [0.05, 0.19, 14.12], [0.72, 3.79, 14.66], [2.13, 6.31, 15.99], [0.09, 1.55, 16.69], [2.11, 3.51, 17.38], [0.05, 5.6, 17.92], [2.18, 0.88, 18.75], [0.05, 2.9, 19.4], [2.15, 4.93, 20.05], [0.04, 0.24, 20.72], [2.14, 2.29, 21.37], [0.03, 4.24, 22.09], [2.13, 6.32, 22.66], [0.02, 1.63, 23.43], [2.13, 3.66, 24.13], [0.01, 5.7, 24.57], [-0.01, 9.1, 2.15], [2.1, 7.06, 2.57], [-0.02, 11.75, 3.29], [2.09, 9.78, 4.04], [-0.03, 7.71, 4.64], [2.08, 12.46, 5.34], [-0.04, 10.45, 5.98], [2.07, 8.45, 6.66], [-0.05, 13.16, 7.36], [2.05, 11.14, 7.98], [-0.07, 9.19, 8.67], [2.06, 7.15, 9.29], [-0.06, 11.85, 10.06], [2.1, 9.87, 10.77], [-0.07, 7.89, 11.13], [2.12, 12.74, 12.27], [-0.08, 10.68, 12.7], [-0.02, 7.08, 14.13], [2.2, 9.36, 14.28], [0.04, 10.87, 15.51], [2.19, 12.96, 15.98], [0.02, 8.3, 16.67], [2.25, 10.21, 17.36], [0.05, 12.3, 18.01], [2.14, 7.6, 18.76], [0.04, 9.62, 19.36], [2.16, 11.61, 20.04], [0.03, 6.93, 20.72], [2.15, 8.97, 21.37], [0.02, 10.94, 22.09], [2.14, 13.01, 22.67], [0.02, 8.32, 23.43], [2.13, 10.35, 24.13], [0.01, 12.39, 24.58], [-0.15, 4.17, 12.49]]}, "run_times": ["search for forms and paths on the learned potential PET-MAD (151 atoms): 6,034 s on 16 vCPUs (AMD EPYC).", "r²SCAN relaxations of forms, paths and saddles in the DFT code, 7 runs (151 atoms): 28 to 215 s each on one H100.", "force constants on the learned potential PET-MAD, from which DFT's optimiser starts, 5 runs (151 atoms): 42 to 270 s each on 8 vCPUs (AMD EPYC, Intel Xeon).", "search for forms and paths on the learned potential PET-MAD, 9 runs (127 to 151 atoms): 4 to 584 s each on 8 vCPUs (AMD EPYC, Intel Xeon).", "r²SCAN single point, with a search for lower electronic states, in the DFT code, 16 runs (127 to 151 atoms): 31 to 69 s each on one H100.", "PBEsol stresses of the perfect crystal, for its lattice, in the DFT code (2 atoms): 5 s on 16 vCPUs (AMD EPYC).", "PBEsol single point, with a search for lower electronic states, in the DFT code, 7 runs (127 to 151 atoms): 22 to 46 s each on one H100.", "RPBE stresses of the perfect crystal, for its lattice, in the DFT code (2 atoms): 5 s on 16 vCPUs (AMD EPYC).", "RPBE single point, with a search for lower electronic states, in the DFT code, 7 runs (127 to 151 atoms): 20 to 31 s each on one H100.", "r²SCAN single point, with a search for lower electronic states, in the DFT code, 2 runs (128 to 152 atoms): 316 to 600 s each on 16 vCPUs (AMD EPYC).", "PBEsol single point, with a search for lower electronic states, in the DFT code, 2 runs (128 to 152 atoms): 151 to 347 s each on 16 vCPUs (AMD EPYC).", "RPBE single point, with a search for lower electronic states, in the DFT code, 2 runs (128 to 152 atoms): 141 to 306 s each on 16 vCPUs (AMD EPYC).", "r²SCAN relaxations of forms, paths and saddles in the DFT code, 5 runs (127 atoms): 479 to 1,106 s each on 8 vCPUs (AMD EPYC 9755)."]}